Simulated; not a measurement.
{"formula": "CrVO4", "space_group": "P2/c", "property": "relaxed structure and formation energy", "method": {"name": "r²SCAN+U (U = 1 eV on Cr and 1 eV on V)", "program": "dft", "known_error": "On oxides and halides with a U in our tests, it missed measured formation enthalpies by 0.03 eV per atom and volumes by 1% on average. Its competing phases and elements may have used any of our builds. Put on one zero, their energies agreed within 0.13 meV per atom in nine of ten, but about one magnetic run in fifty ended in another state."}, "notes": ["A learned potential took the relaxation's first steps, and DFT finished it. No distortion of lower symmetry was looked for, except any that an order of spins or orbitals brings, so the crystal may be unstable against one.", "The hull is built from a list of measured and predicted phases of these elements, in the same method. Most of those were relaxed by a learned potential and then loosely by DFT, which in a few left the potential's cell as it was.", "The energies of the metals with a U, and of O₂, F₂ and Cl₂, each have a shift that is fitted to measured formation enthalpies.", "A label such as O1 counts that element's sites, in the structure's order.", "The formation energy is relative to Cr's fitted energy, V's fitted energy and O₂'s fitted energy.", "Its gap is called direct or indirect in the zone of the magnetic cell, which is twice as large as the crystal's primitive cell and folds its bands.", "In our tests on oxides, the gap in r²SCAN with a U missed measured ones by 0.5 eV on average, and was about as often too wide as too narrow.", "r²SCAN+U can choose the wrong magnetic order, or give one to a crystal that really has none."], "values": {"formation_energy_eV_per_atom": -2.321, "energy_above_hull_meV_per_atom": 46, "band_gap_eV": 1.08, "gap_is_direct": false, "least_direct_gap_eV": 1.19, "density_g_per_cm3": 4.81, "volume_Å3_per_atom": 9.61, "magnetic_order": "antiferromagnetic", "kind_of_order_is_decided_in_this_method": true, "net_moment_μB_per_formula_unit": 0.0, "dimensions_of_bonding": 3, "is_polar": false, "nearest_neighbours_Å": {"V–O": 1.77, "Cr–O": 1.96}, "neighbours": {"Cr": "6 O (2 at 1.96, 2 at 1.97 and 2 at 2.00 Å) [CrO₆ octahedron, angles 81 to 100°]", "V": "6 O (2 at 1.77, 2 at 1.85 and 2 at 2.03 Å) [VO₆ octahedron, uneven bonds, angles 77 to 101°]", "O1": "1 V at 1.77 Å and 2 Cr at 1.97 and 2.00 Å", "O2": "2 V at 1.85 and 2.03 Å and 1 Cr at 1.96 Å"}, "shortest_distances_of_other_pairs_Å": {"Cr–Cr": 2.92, "V–V": 3.03, "Cr–V": 3.39}, "lowest_mixture_of_other_formulas": [{"formula": "Cr2V4O13", "space_group": "P2_1/c", "share_of_atoms": 0.792, "formation_energy_eV_per_atom": -2.358, "structure_is_from": "the Materials Project"}, {"formula": "Cr2O3", "space_group": "R-3c", "share_of_atoms": 0.208, "formation_energy_eV_per_atom": -2.375, "structure_is_from": "the Materials Project"}], "energy_above_that_mixture_meV_per_atom": 40}, "measured": ["Measured on CrVO4 (phase II): band gap 2.6 eV.", "Measured on CrVO4 (Cmcm): optical gap 2.62 eV (from a Tauc plot for direct transitions, at room temperature, by optical absorption, on a pressed polycrystalline pellet).", "Measured on VCrO4 (Cmcm): volume 11.38 Å³/atom (diffraction)."], "structure": {"cell": {"a": 4.419, "b": 5.454, "c": 4.787, "beta": 89.85}, "sites": [["Cr", "2e", 0, 0.154, 0.25], ["V", "2f", 0.5, 0.6702, 0.25], ["O", "4g", 0.2406, 0.1235, 0.593], ["O", "4g", 0.277, 0.3857, 0.0703]], "relaxed_in": "r²SCAN+U (U = 1 eV on Cr and 1 eV on V)", "before_relaxation": {"source": "a calculated one from the Alexandria database", "space_group": "P2/c", "cell": {"a": 4.49, "b": 5.531, "c": 4.899, "beta": 90.53}, "sites": [["Cr", "2e", 0, 0.1554, 0.25], ["V", "2f", 0.5, 0.6661, 0.25], ["O", "4g", 0.2391, 0.1226, 0.5946], ["O", "4g", 0.2788, 0.3876, 0.0693]]}}, "notes_on_the_results": {"notes": ["Through its 6 O, Cr shares edges with 2 Cr, and corners with 8 V. Through its 6 O, V shares edges with 2 V, and corners with 8 Cr.", "The crystal lies 46 meV per atom above another structure of this formula, a measured one (COD 1537316) in space group Cmcm. That structure has a formation energy of −2.367 eV per atom and 11.5 Å³ per atom, and is listed with 12 atoms in its primitive cell. On its own mesh of k-points, that structure's gap is 2.5 eV in r²SCAN+U (a full calculation may find another magnetic order, and a gap that differs by about 1 eV).", "Occupations of the d shells' natural orbitals, out of 1 for each spin, with U = 1 eV on Cr and 1 eV on V: Cr, majority 0.97, 0.96 × 2, 0.30 × 2 and minority 0.24 × 2, 0.10, 0.09, 0.08; V, 0.38, 0.36, 0.30, 0.27, 0.24 in both spins."]}, "run_times": {"relaxation_and_ground_state": ["The learned potential PET-OMat, first guess at the structure, which DFT may not use (12 atoms): 11 s on 4 vCPUs (AMD EPYC).", "r²SCAN+U single point, 9 runs (12 atoms): from 11 s to 34 s (both of those: 96 k-points, spin-polarised, light settings) on 4 vCPUs (Intel Xeon), summing to 2.9 min.", "r²SCAN+U single point, 15 runs (spin-polarised): from 6 s (24 atoms, 48 k-points, light settings) to 30 s (24 atoms, 192 k-points) on 16 vCPUs, summing to 3.3 min.", "r²SCAN+U search for the lowest filling of the orbitals (12 atoms, 24 k-points, spin-polarised, light settings): 19 s on 4 vCPUs (Intel Xeon).", "r²SCAN+U relaxation, 3 runs (spin-polarised): from 12 s (12 atoms, 144 k-points, 8 steps) to 26 s (24 atoms, 48 k-points, 6 steps) on 16 vCPUs, summing to 55 s.", "r²SCAN+U single point with band energies, 2 runs (24 atoms, 192 k-points, spin-polarised): 20 s (bands at 31 k-points) and 24 s (bands at 103 k-points) on 16 vCPUs (AMD EPYC).", "Together these used 92 vCPU-minutes."]}}